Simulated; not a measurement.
{"material": "amorphous SiO₂/largely crystalline HfO₂ with an oxide layer of 50% Ba and 50% P", "family": "dipole layers between amorphous silica and largely crystalline hafnia", "design": {"dopant": "P", "codopant": "Ba", "share": 50}, "added_cations_1e14_per_cm2": {"Ba": 3.63, "P": 3.63}, "method": "Learned potentials made this structure. NEP89 quenched the two films, and PET-MAD relaxed them, and then, with every mass set to 25 u, melted the middle of the stack at 5000 K, held it at 3200 K for 4.5 ps, cooled it to 1400 K in 9 ps and then to 100 K, and relaxed it. r²SCAN at 500 eV (PAW, Γ point, dipole correction) then relaxed it for up to 12 steps, towards 0.12 eV/Å. Atoms tagged 0 stayed where the potentials put them, and those tagged 2 moved as one body. The undoped stacks' and crystalline oxides' values were calculated beforehand in the DFT code, with the same PAW files. A threshold shift is the vacuum step of a blank, which is the same stack with a layer of HfO₂, less this stack's. In trials with P alone, no chain of bonds joined the silica to the hafnia in 3 of 16 cells. The shift of such a cell is that of two separate faces with the oxide between them, and not of a bonded gate stack.", "check_against_measurements": "This method missed its check: for six elements, differences between mean shifts were 0.32 V off, where 0.25 was allowed and predicting no change gives 0.44. That supports a large change's direction, and not its size. The other quantities are unchecked. No measured shift was compared for Ba. No measured shift was compared for P.", "limits": "There is no silicon channel, gate metal or fixed charge, and the layer was put at the interface by hand. The potentials have no explicit long-range electrostatics. PET-MAD's energies favour large dipoles more than r²SCAN's do, so it probably exaggerates differences between layers. The slab's free faces can set its gap. The melt's height is fixed by an assumed volume for each oxide, which the added thickness mostly repeats.", "note": "This is one small glass. Its step scatters from glass to glass by 0.6 to 1.2 V, depending on the layer, so only the mean of many is a prediction. A state's shares are as the DFT code divides it among the atoms, and another division would give other shares.", "zero_of_the_shifts": "The blank only adds HfO₂ to HfO₂, which should shift nothing, yet its vacuum step lies 0.26 ± 0.05 V from that of the stack with no layer, for an unknown cause. So the zero of these shifts is unsure by about that much, and those from the blank were mostly more negative than the measured ones.", "threshold_shift_of_all_cells_V": {"mean": -0.84, "standard_error": 0.082, "cells": 128, "mean_from_the_stack_with_no_layer": -0.575}, "r2SCAN": {"vacuum_step_hafnia_less_silica_eV": -0.024, "slab_gap_eV": 3.85, "highest_filled_state_shares": {"Si": 0.0, "O": 0.96, "Hf": 0.01, "Ba": 0.01, "P": 0.02}, "lowest_empty_state_shares": {"Si": 0.26, "O": 0.7, "Hf": 0.0, "Ba": 0.03, "P": 0.01}, "threshold_shift_V": -1.381, "largest_force_left_eV_per_angstrom": 0.894, "dopants": {"Ba": {"effective_coordination_number": 5.07, "oxygen_bond_angstrom": 2.692, "share_of_its_oxygens_on_Si": 0.06, "share_of_its_oxygens_on_Hf": 0.67}, "P": {"effective_coordination_number": 3.89, "oxygen_bond_angstrom": 1.54, "share_of_its_oxygens_on_Si": 0.19, "share_of_its_oxygens_on_Hf": 0.5}}, "Si_O_Si_bridges": 46, "oxygens_on_one_Si": 4, "O_O_bonds": 0}, "structure_from_the_learned_potentials": {"cell_angstrom": [10.5, 10.5, 30.0], "elements": "Si O Si O O Si Si O Si O O O O Si O Si O O O O Si O Si O O Si Si Si O O O O Si O O Si O O O Si O O O Si O Si O O O O O O O Si Si O O O O O O O Si Si Si O Si O O Si O O O Hf O O O Hf Hf O Hf O O O O O O O O O O Hf O O O Hf O O O Hf O O O O O Hf O O O Hf O Hf O Hf Hf O Hf O O O O O Hf Hf O Hf Hf O O O Hf O Hf Hf O O Hf O O O Hf O Hf Hf O O Ba P Ba P O O O O O O P Ba Ba O O O O O O P", "tags": "0000110001101111111110100001111010101101010011010100110011100000000011001221112122121221222111111121221122212212212212111222111122122112212221111111111111111111111111", "positions_angstrom": [[4.75, 7.036, 8.641], [2.42, 5.132, 5.895], [0.911, 1.338, 6.16], [9.968, 1.146, 5.391], [8.077, 9.045, 10.784], [7.288, 5.631, 9.256], [4.015, 5.354, 6.273], [6.361, 6.863, 8.851], [9.177, 10.267, 5.824], [10.269, 8.186, 9.868], [5.863, 2.851, 11.729], [8.077, 5.046, 7.994], [1.69, 4.283, 12.545], [4.579, 1.971, 11.214], [6.256, 4.66, 10.064], [9.54, 8.518, 11.243], [2.72, 5.122, 10.242], [9.275, 7.26, 12.308], [4.683, 1.261, 9.751], [2.263, 8.509, 9.434], [1.459, 4.756, 9.311], [4.184, 5.686, 7.882], [3.033, 8.066, 10.811], [8.884, 2.545, 8.106], [4.571, 6.675, 5.484], [6.017, 2.934, 6.248], [1.333, 4.062, 6.488], [7.311, 10.427, 11.065], [2.201, 7.43, 11.97], [7.113, 5.331, 12.472], [3.694, 9.52, 11.271], [9.097, 10.41, 7.464], [0.324, 3.706, 11.854], [2.568, 8.235, 5.504], [3.263, 2.859, 11.201], [8.727, 3.839, 7.132], [10.302, 9.803, 11.992], [7.055, 0.763, 9.707], [7.56, 3.459, 6.043], [8.617, 5.799, 11.899], [10.188, 4.301, 6.495], [8.259, 0.886, 11.979], [1.618, 2.688, 5.654], [0.97, 7.788, 8.856], [0.899, 6.17, 8.832], [9.829, 0.828, 11.537], [4.386, 8.223, 7.58], [0.095, 2.108, 12.189], [6.209, 0.022, 7.5], [9.894, 0.849, 9.92], [0.701, 8.116, 7.322], [10.209, 9.089, 5.303], [0.415, 3.907, 10.242], [3.045, 4.408, 11.64], [6.171, 10.5, 5.87], [0.667, 1.459, 7.76], [8.467, 5.968, 10.309], [4.473, 4.976, 12.194], [4.297, 7.261, 10.163], [5.818, 1.536, 5.408], [7.659, 10.104, 5.294], [1.819, 3.884, 8.01], [4.148, 8.184, 5.958], [5.887, 1.155, 8.609], [1.2, 8.951, 6.018], [4.926, 4.071, 5.855], [9.696, 1.158, 8.35], [5.078, 9.391, 5.368], [9.578, 4.594, 12.392], [5.945, 4.488, 11.644], [1.77, 10.483, 6.03], [5.759, 2.565, 7.818], [4.222, 7.901, 20.524], [4.337, 2.502, 24.282], [0.337, 9.506, 22.694], [6.705, 4.332, 20.934], [9.856, 8.895, 18.74], [5.382, 9.571, 20.636], [7.003, 7.752, 23.179], [1.881, 9.454, 19.142], [4.339, 6.0, 24.281], [3.194, 0.752, 24.704], [1.381, 2.521, 19.112], [5.636, 7.75, 24.651], [1.415, 5.942, 19.211], [0.339, 6.004, 22.693], [5.587, 9.504, 22.695], [6.051, 9.885, 11.956], [0.384, 4.252, 24.648], [8.113, 2.502, 22.89], [8.115, 6.002, 22.888], [2.721, 4.261, 19.482], [6.751, 7.814, 21.036], [9.454, 7.756, 20.876], [4.179, 4.254, 20.967], [5.361, 6.02, 20.572], [1.856, 5.64, 15.243], [9.164, 2.602, 18.791], [8.443, 4.252, 24.701], [10.499, 5.925, 20.623], [5.584, 2.503, 22.695], [3.195, 7.753, 24.703], [2.634, 1.139, 17.164], [3.969, 5.866, 19.106], [0.334, 2.501, 22.691], [9.588, 2.501, 24.278], [3.192, 4.253, 24.706], [1.423, 0.739, 21.013], [5.634, 4.251, 24.651], [9.591, 9.501, 24.282], [4.459, 9.84, 18.595], [9.588, 6.001, 24.279], [0.387, 0.753, 24.65], [7.889, 4.33, 19.042], [1.752, 4.252, 23.178], [2.865, 9.503, 22.891], [2.759, 0.853, 19.079], [5.587, 6.002, 22.694], [5.609, 8.649, 16.704], [1.513, 7.727, 21.019], [3.964, 2.627, 19.052], [8.445, 0.754, 24.706], [4.339, 9.502, 24.28], [7.002, 0.752, 23.18], [6.673, 6.197, 19.022], [0.341, 9.455, 20.554], [8.113, 7.643, 19.369], [4.204, 0.724, 20.728], [2.862, 2.503, 22.893], [2.866, 6.001, 22.891], [5.301, 2.543, 20.623], [5.635, 0.754, 24.653], [1.751, 0.751, 23.176], [2.686, 7.523, 19.177], [1.435, 4.205, 21.085], [8.114, 9.502, 22.898], [1.754, 7.752, 23.177], [6.782, 0.733, 20.931], [8.445, 7.749, 24.705], [0.386, 7.753, 24.65], [7.001, 4.252, 23.177], [9.422, 4.183, 20.747], [7.924, 1.009, 19.047], [10.489, 2.455, 20.556], [9.188, 5.983, 18.988], [6.787, 9.407, 18.94], [0.616, 2.388, 16.654], [2.85, 5.633, 16.39], [6.667, 6.424, 15.988], [4.572, 9.95, 12.466], [4.324, 0.989, 12.525], [4.305, 9.235, 13.722], [0.038, 9.14, 16.2], [6.252, 0.601, 17.293], [8.948, 0.196, 17.367], [6.617, 2.562, 19.078], [9.467, 9.232, 17.237], [1.803, 8.08, 14.44], [5.033, 2.893, 16.75], [2.727, 7.034, 17.108], [9.442, 0.592, 20.365], [7.366, 4.309, 17.146], [2.528, 4.388, 17.309], [8.339, 8.171, 17.126], [4.309, 5.417, 15.931], [5.734, 9.734, 17.697]]}, "structure_after_r2SCAN": {"cell_angstrom": [10.5, 10.5, 30.0], "elements": "Si O Si O O Si Si O Si O O O O Si O Si O O O O Si O Si O O Si Si Si O O O O Si O O Si O O O Si O O O Si O Si O O O O O O O Si Si O O O O O O O Si Si Si O Si O O Si O O O Hf O O O Hf Hf O Hf O O O O O O O O O O Hf O O O Hf O O O Hf O O O O O Hf O O O Hf O Hf O Hf Hf O Hf O O O O O Hf Hf O Hf Hf O O O Hf O Hf Hf O O Hf O O O Hf O Hf Hf O O Ba P Ba P O O O O O O P Ba Ba O O O O O O P", "tags": "0000110001101111111110100001111010101101010011010100110011100000000011001221112122121221222111111121221122212212212212111222111122122112212221111111111111111111111111", "positions_angstrom": [[4.75, 7.036, 8.641], [2.42, 5.132, 5.895], [0.911, 1.338, 6.16], [9.968, 1.146, 5.391], [8.041, 9.133, 10.821], [7.285, 5.629, 9.245], [4.015, 5.354, 6.273], [6.361, 6.863, 8.851], [9.177, 10.267, 5.824], [10.263, 8.237, 9.866], [5.812, 2.83, 11.726], [8.077, 5.046, 7.994], [1.684, 4.331, 12.389], [4.498, 2.034, 11.131], [6.279, 4.623, 10.039], [9.512, 8.565, 11.244], [2.647, 5.283, 10.158], [9.24, 7.28, 12.256], [4.68, 1.197, 9.735], [2.279, 8.324, 9.596], [1.4, 4.798, 9.266], [4.184, 5.686, 7.882], [3.13, 7.894, 10.941], [8.884, 2.545, 8.106], [4.571, 6.675, 5.484], [6.017, 2.934, 6.248], [1.333, 4.062, 6.488], [7.338, 10.568, 11.021], [2.579, 7.086, 12.18], [7.138, 5.265, 12.455], [3.66, 9.398, 11.428], [9.097, 10.41, 7.464], [0.33, 3.73, 11.783], [2.568, 8.235, 5.504], [3.306, 3.052, 10.955], [8.727, 3.839, 7.132], [10.292, 9.839, 11.978], [7.124, 0.867, 9.637], [7.56, 3.459, 6.043], [8.624, 5.813, 11.872], [10.188, 4.301, 6.495], [8.297, 0.999, 11.949], [1.618, 2.688, 5.654], [0.97, 7.788, 8.856], [0.774, 6.173, 8.755], [9.868, 0.856, 11.519], [4.386, 8.223, 7.58], [0.152, 2.132, 12.143], [6.209, 0.022, 7.5], [9.917, 0.843, 9.905], [0.701, 8.116, 7.322], [10.209, 9.089, 5.303], [0.355, 3.929, 10.172], [3.042, 4.567, 11.548], [6.171, 10.5, 5.87], [0.667, 1.459, 7.76], [8.462, 5.962, 10.29], [4.5, 5.059, 12.102], [4.421, 7.264, 10.186], [5.818, 1.536, 5.408], [7.659, 10.104, 5.294], [1.819, 3.884, 8.01], [4.148, 8.184, 5.958], [5.887, 1.155, 8.609], [1.2, 8.951, 6.018], [4.926, 4.071, 5.855], [9.696, 1.158, 8.35], [5.078, 9.391, 5.368], [9.585, 4.605, 12.367], [5.943, 4.467, 11.615], [1.77, 10.483, 6.03], [5.759, 2.565, 7.818], [5.146, 5.558, 19.962], [5.238, 0.149, 23.635], [1.238, 7.152, 22.047], [7.606, 1.985, 20.308], [10.661, 6.657, 18.119], [6.252, 7.249, 19.994], [7.904, 5.399, 22.532], [2.746, 7.068, 18.53], [5.24, 3.648, 23.634], [4.095, -1.6, 24.057], [2.251, 0.206, 18.428], [6.537, 5.397, 24.004], [2.31, 3.59, 18.562], [1.24, 3.651, 22.046], [6.488, 7.151, 22.048], [5.971, 10.257, 11.819], [1.285, 1.899, 24.001], [9.014, 0.149, 22.243], [9.016, 3.649, 22.241], [3.614, 1.904, 18.799], [7.678, 5.44, 20.388], [10.363, 5.427, 20.226], [5.059, 1.829, 20.305], [6.295, 3.642, 19.952], [3.15, 3.815, 14.573], [10.054, 0.251, 18.191], [9.344, 1.899, 24.054], [11.406, 3.586, 19.978], [6.485, 0.15, 22.048], [4.096, 5.4, 24.056], [3.228, -1.442, 16.505], [4.863, 3.5, 18.566], [1.235, 0.148, 22.044], [10.49, 0.148, 23.631], [4.093, 1.9, 24.059], [2.307, -1.589, 20.336], [6.536, 1.898, 24.004], [10.492, 7.148, 23.635], [5.32, 7.534, 17.931], [10.489, 3.648, 23.632], [1.288, -1.6, 24.004], [8.803, 1.991, 18.43], [2.653, 1.899, 22.531], [3.766, 7.15, 22.244], [3.57, -1.497, 18.395], [6.488, 3.648, 22.047], [6.428, 6.335, 16.005], [2.4, 5.359, 20.412], [4.823, 0.222, 18.318], [9.346, -1.599, 24.059], [5.24, 7.149, 23.633], [7.903, -1.601, 22.533], [7.575, 3.829, 18.368], [1.198, 7.129, 19.92], [8.996, 5.308, 18.746], [5.078, -1.63, 20.107], [3.763, 0.15, 22.246], [3.767, 3.648, 22.244], [6.145, 0.162, 19.97], [6.536, -1.599, 24.006], [2.652, -1.602, 22.529], [3.599, 5.174, 18.686], [2.34, 1.85, 20.425], [9.015, 7.15, 22.251], [2.655, 5.399, 22.53], [7.668, -1.63, 20.279], [9.346, 5.396, 24.058], [1.287, 5.4, 24.003], [7.902, 1.899, 22.53], [10.316, 1.85, 20.104], [8.779, -1.32, 18.442], [11.39, 0.12, 19.924], [10.083, 3.662, 18.35], [7.623, 7.047, 18.276], [1.308, 0.138, 16.085], [3.964, 3.481, 15.8], [7.795, 4.075, 15.387], [4.559, 10.099, 12.466], [4.034, 1.07, 12.398], [4.592, 9.537, 13.827], [0.849, 6.938, 15.603], [7.117, -1.742, 16.627], [9.748, -2.054, 16.733], [7.49, 0.233, 18.438], [10.275, 6.992, 16.626], [3.306, 6.743, 14.844], [6.017, 0.593, 16.053], [3.874, 4.815, 16.678], [10.326, -1.738, 19.75], [8.401, 1.914, 16.504], [3.458, 2.173, 16.577], [9.178, 5.918, 16.498], [5.454, 3.182, 15.485], [6.592, 7.397, 17.027]]}, "run_times": ["melt and quench of 2 cells with the learned potential PET-MAD, 64 runs (166 atoms): 2,567 to 7,205 s each on 4 vCPUs (AMD EPYC, Intel Xeon).", "r²SCAN relaxation, 128 runs (166 atoms): 124 to 1,775 s each on 16 vCPUs (AMD EPYC, Intel Xeon).", "HSE06 single point, 4 runs (166 atoms): 391 to 830 s each on 16 vCPUs (AMD EPYC)."]}